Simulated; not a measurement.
{"formula": "Co2Ir", "space_group": "C2/m", "property": "relaxed structure and formation energy", "method": {"name": "r²SCAN", "program": "dft", "known_error": "On magnetic metals in our tests, it missed measured formation enthalpies by 0.08 eV per atom and volumes by 2% on average. Its competing phases and elements may have used one too. Put on one zero, their energies agreed within 0.13 meV per atom in nine of ten, but about one magnetic run in fifty ended in another state."}, "notes": ["A learned potential took the relaxation's first steps, and DFT finished it. No distortion of lower symmetry was looked for, except any that an order of spins or orbitals brings, so the crystal may be unstable against one.", "The values with spin–orbit coupling rest on a further run, with no atom moved and the spins started along c. All the others leave it out.", "The hull is built from a list of measured and predicted phases of these elements, in the same method. Most of those were relaxed by a learned potential and then loosely by DFT, which in a few left the potential's cell as it was.", "In our tests the cohesive energies of 22 transition metals missed by 0.4 eV per atom on average, and a compound carries its elements' errors in proportion.", "The states at the Fermi level are averaged over about 0.1 eV.", "A label such as Co1 counts that element's sites, in the structure's order.", "The formation energy is relative to ferromagnetic fcc Co (lower in r²SCAN than its usual form) and fcc Ir.", "r²SCAN puts the magnetic metals Cr, Fe and Co too low in energy beside many of their compounds, so one that has been made can seem unstable, most of all where that element is among its competing phases. In our tests, the formation energies of CoSb, Co₂P, Zr₂Co, HfCo₂, FeGe, FeSi and Cr₃Si lay about 0.1 to 0.2 eV per atom above measured ones, but those of Pt's alloys with Cr or Fe (CrPt₃, FePt, FePt₃ and Fe₃Pt) lay about as far below.", "r²SCAN can give a metal moments that are too large, or that the real one lacks, and can choose the wrong order."], "values": {"formation_energy_eV_per_atom": 0.019, "energy_above_hull_meV_per_atom": 19, "cohesive_energy_eV_per_atom": 5.51, "band_gap_eV": 0.0, "states_at_fermi_level_per_eV_per_atom": 0.67, "unenhanced_sommerfeld_coefficient_mJ_per_K2_per_mol_of_atoms": 1.57, "density_g_per_cm3": 14.12, "volume_Å3_per_atom": 12.16, "magnetic_order": "ferromagnetic", "kind_of_order_is_decided_in_this_method": true, "net_moment_μB_per_formula_unit": 4.44, "formation_energy_with_spin_orbit_eV_per_atom": 0.016, "band_gap_with_spin_orbit_eV": 0.0, "states_at_fermi_level_with_spin_orbit_per_eV_per_atom": 0.71, "dimensions_of_bonding": 3, "is_polar": false, "nearest_neighbours_Å": {"Co–Co": 2.45, "Co–Ir": 2.58}, "neighbours": {"Co1": "7 Co at 2.45 to 2.93 Å and 5 Ir (3 at 2.58 and 2 at 2.62 Å)", "Co2": "9 Co at 2.45 to 2.66 Å and 3 Ir (1 at 2.58 and 2 at 2.61 Å) [anticuboctahedron]", "Ir": "8 Co (4 at 2.58, 2 at 2.61 and 2 at 2.62 Å) and 4 Ir (2 at 2.65 and 2 at 2.66 Å) [anticuboctahedron]"}, "lowest_mixture_of_other_formulas": [{"formula": "Co", "share_of_atoms": 0.667}, {"formula": "Ir", "share_of_atoms": 0.333}], "energy_above_that_mixture_meV_per_atom": 19}, "structure": {"cell": {"a": 9.321, "b": 2.661, "c": 6.126, "beta": 106.24}, "sites": [["Co", "4i", 0.0285, 0, 0.2765], ["Co", "4i", 0.3602, 0, 0.9695], ["Ir", "4i", 0.3154, 0, 0.3668]], "relaxed_in": "r²SCAN", "before_relaxation": {"source": "a calculated one from the Alexandria database", "space_group": "C2/m", "cell": {"a": 9.448, "b": 2.64, "c": 6.144, "beta": 105.31}, "sites": [["Co", "4i", 0.0275, 0, 0.2925], ["Co", "4i", 0.3639, 0, 0.973], ["Ir", "4i", 0.3093, 0, 0.3577]]}}, "notes_on_the_results": {"notes": ["Another structure of this formula, one from Alexandria in space group Cm, lies 2 meV per atom above the crystal, which counts as a tie, and has nearly the same volume."]}, "run_times": {"relaxation_and_ground_state": ["The learned potential PET-OMat, first guess at the structure, which DFT may not use (6 atoms): 8 s on 4 vCPUs (AMD EPYC).", "r²SCAN single point, 2 runs (6 atoms): 9 s (120 k-points, spin-polarised) and 11 s (750 k-points, light settings) on 4 vCPUs (AMD EPYC).", "r²SCAN single point, 28 runs (spin-polarised): from 9 s (6 atoms, 750 k-points, light settings) to 40 s (12 atoms, 384 k-points, light settings) on 16 vCPUs (AMD EPYC), summing to 9.1 min.", "r²SCAN relaxation, 4 runs (spin-polarised): from 15 s (6 atoms, 480 k-points, 8 steps) to 39 s (12 atoms, 324 k-points, 11 steps) on 16 vCPUs (AMD EPYC), summing to 2.0 min.", "r²SCAN single point (6 atoms, 750 k-points, spin-polarised, light settings): 19 s on 16 vCPUs (AMD EPYC).", "r²SCAN single point with band energies, 2 runs (6 atoms, 1,152 k-points, spin-polarised): 23 s (bands at 437 k-points) and 23 s (bands at 436 k-points) on 16 vCPUs (AMD EPYC).", "r²SCAN single point with density of states (6 atoms, 288 k-points, 2,304-point k-mesh for the density of states, spin-polarised): 13 s on 16 vCPUs (AMD EPYC).", "r²SCAN+SOC single point with density of states (6 atoms, 288 k-points, 2,304-point k-mesh for the density of states): 2.0 min on 16 vCPUs (AMD EPYC).", "Together these used 3.9 vCPU-hours."]}}